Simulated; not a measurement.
{"formula": "Mg4MnN4", "space_group": "P-1", "property": "magnetic ground state among collinear orders", "method": {"name": "r²SCAN", "program": "dft", "known_error": "On insulators without a U in our tests, it told rightly whether a magnet has a net moment or is an antiferromagnet in 124 of 135, missed measured ordered moments by 0.4 μB on average, and gave an order to 9 of 22 that really have none. Its competing phases and elements may have used any of our builds. Put on one zero, their energies agreed within 0.13 meV per atom in nine of ten, but about one magnetic run in fifty ended in another state."}, "notes": ["The moments are spins alone, and a site's is that within a sphere whose radius is about 0.4 of its atom's shortest bond."], "caution": "Some of these results are doubtful; see the notes after them.", "values": {"magnetic_order": "antiferromagnetic", "kind_of_order_is_decided_in_this_method": true, "net_moment_μB_per_formula_unit": 0.0, "site_moments_μB": {"Mn": [2.25, -2.25]}, "list_of_orders": [{"order": "the ground state's order (spins opposed in all of the Mn–Mn pairs at 4.65 Å, all at 4.78 Å, all at 4.85 Å and all at 5.13 Å)", "energy_meV_per_magnetic_atom": -5.8}, {"order": "spins opposed in half of the Mn–Mn pairs at 4.65 Å, half at 4.78 Å, all at 4.85 Å and half at 5.13 Å", "energy_meV_per_magnetic_atom": -5.6}, {"order": "spins opposed in none of the Mn–Mn pairs at 4.65 Å, all at 4.78 Å, none at 4.85 Å and none at 5.13 Å", "energy_meV_per_magnetic_atom": -4.2}, {"order": "spins opposed in none of the Mn–Mn pairs at 4.65 Å, none at 4.78 Å, all at 4.85 Å and none at 5.13 Å", "energy_meV_per_magnetic_atom": -4.0}, {"order": "parallel spins", "energy_meV_per_magnetic_atom": 0}]}, "structure": {"cell": {"a": 5.278, "b": 5.355, "c": 8.112, "alpha": 73.09, "beta": 83.66, "gamma": 69.48}, "sites": [["Mg", "2i", 0.2159, 0.3405, 0.294], ["Mg", "2i", 0.2424, 0.5558, 0.9199], ["Mg", "2i", 0.2402, 0.9784, 0.0847], ["Mg", "2i", 0.2529, 0.752, 0.4947], ["Mn", "2i", 0.233, 0.1047, 0.7287], ["N", "2i", 0.0149, 0.2997, 0.879], ["N", "2i", 0.016, 0.9106, 0.6983], ["N", "2i", 0.3243, 0.327, 0.5333], ["N", "2i", 0.4906, 0.8051, 0.8892]], "relaxed_in": "r²SCAN", "starting_structure": "a calculated one from the Materials Project"}, "ground_state": {"method": "r²SCAN", "program": "dft", "energy_above_hull_meV_per_atom": 126}, "notes_on_the_results": {"notes": ["By their coarse meshes of k-points, the list's energies can be several meV off.", "Spins are opposed in all of the Mn–Mn pairs at 4.57 Å and in all at 4.83 Å. The spins form alternating (001) layers, 3.5 to 4.2 Å apart.", "This is the lowest state found from 24 collinear starts. The list's distances and energies, per Mn, are from rougher runs with fewer k-points, on the structure relaxed from parallel spins. With the two compared states relaxed and with the full k-points, this state lies 10.9 meV per Mn below parallel spins. The list leaves out further states, from −3.7 up. In the list, the state at 0 is a metal.", "Without a U, the gap in r²SCAN of a compound with moments on an open d shell can be several times too narrow."]}}